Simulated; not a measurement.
{"formula": "Y4GeBi2Se", "space_group": "P2/m", "property": "optical response and colour of a metal", "method": {"name": "r²SCAN+rVV10", "program": "dft", "known_error": "In our tests on 21 metals, its reflectance near 633 nm missed the measured one by 4 percentage points in the median, but by 19 to 28 in copper, TiN and AuAl₂, and in an earlier test by 38 in VN."}, "notes": ["The spectrum is that of independent particles, without local fields or spin–orbit coupling. The free electrons' damping isn't calculated, but taken as 0.1 eV. The transitions between bands are smeared by 0.1 eV, and their lifetimes, which would smooth peaks and dips, are left out.", "A reflectance is a flat surface's at normal incidence, and the colour is that of its mirror reflection in daylight. They and ε are means over polarisations. The film is free-standing and has that mean ε, and the sunlight is AM1.5G. The sphere is far smaller than the wavelength, and a value for a range is a mean over photon energy. The dip is the lowest clear local minimum from 390 to 750 nm, and its place is only rough.", "The lowest plasmon is taken as the first energy at which ε₁ rises through zero with an ε₂ under 2, or under 5 if that zero is sharp. The strongest peak of energy loss can lie far higher. Over 8 eV ε₁ often grazes zero, so the plasmon can be many eV wide, and another zero could have counted. Its energy hasn't been tested against measurement."], "values": {"unscreened_plasma_energy_of_free_electrons_eV": 2.03, "least_unscreened_plasma_energy_over_polarisations_eV": 1.86, "polarisation_of_plasmon_and_onset": "in the direction in which the crystal conducts best", "lowest_plasmon_eV": 15.47, "interband_onset_eV": null, "reflectance_percent": {"450 nm": 35, "550 nm": 35, "633 nm": 38, "650 nm": 39}, "permittivity_at_633_nm": {"ε1": 6.0, "ε2": 11}, "dip_in_reflectance": {"wavelength_nm": 490, "reflectance_percent": 34}, "interband_ε2": {"0.5 eV": 22, "0.75 eV": 12, "1 eV": 15, "1.25 eV": 13, "1.5 eV": 12, "2 eV": 11, "3 eV": 11, "5 eV": 9.1}, "colour_CIELAB": {"L*": 66, "a*": 3, "b*": 1, "C*": 3}, "sunlight_absorbed_by_an_opaque_piece_percent": 60, "daylight_through_a_10_nm_film_percent": 40, "width_of_hyperbolic_range_eV": 0.0, "absorption_of_a_small_sphere_in_water_um2_per_um3": {"400 to 700 nm": 13, "700 to 1350 nm": 6.2}, "mean_interband_ε2_from_800_to_2500_nm": 13}, "structure": {"cell": {"a": 7.381, "b": 4.275, "c": 7.46, "beta": 109.18}, "sites": [["Y", "2m", 0.2463, 0, 0.7671], ["Y", "2n", 0.2372, 0.5, 0.2286], ["Ge", "1a", 0, 0, 0], ["Bi", "1f", 0, 0.5, 0.5], ["Bi", "1g", 0.5, 0, 0.5], ["Se", "1e", 0.5, 0.5, 0]], "relaxed_in": "r²SCAN+rVV10", "starting_structure": "a calculated one from the Alexandria database"}, "ground_state": {"method": "r²SCAN+rVV10", "program": "dft", "energy_above_hull_meV_per_atom": 43, "magnetic_order": "none"}, "notes_on_the_results": {"notes": ["The free electrons' plasma energy is 2.03 eV (2.3 at 32° from a, 1.9 along b and 1.9 at 51° from c). The plasmon is given for light polarised in the direction in which the crystal conducts best. That polarisation's ε₁ first rises through zero at 0.54 eV, but with an ε₂ of 11 that is too damped to count as a plasmon. The lowest zero that is sharp, or has little loss, is the plasmon at 15.47 eV.", "Up to 8 eV, the mean ε₂ of the transitions between bands has a local peak of 11 at 3.3 eV. For light polarised in the direction in which the crystal conducts best, the ε₂ of the transitions between bands is already over 1 at 0.3 eV, the lowest energy that is looked at, so no onset is given. A clear window, in which it stays under 1 just above the plasmon, is looked for only where the plasmon lies under 5 eV.", "At 633 nm, depending on the polarisation, the reflectance runs from 37 to 40%, a contrast of 3 points.", "The absorption of a small sphere of it in water has no strong, clear peak between 0.5 and 5 eV, but rises to 53 μm² per μm³ by 5 eV. The sphere's plasmon needs ε₁ near −3.5 and a small ε₂.", "From 4.74 eV to 5.02 eV, ε₁ is negative for one polarisation and positive for another, and that is the widest of several such stretches. But to count as hyperbolic it has to be larger in size than ε₂ in both, and no such range is 0.05 eV wide. Within that stretch it comes nearest at 4.83 eV, where ε is −0.74 + 11i at 7° from c and 0.69 + 10i along b."]}, "run_times": {"this_property": ["r²SCAN+rVV10 single point with independent-particle optics (8 atoms, 250 k-points, 135 bands, k·p interpolation between the k-points): 37 s on 16 vCPUs (AMD EPYC)."]}}